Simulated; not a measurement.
{"material": "amorphous Sn₄₅Ga₂₈Si₂₀Hf₇ oxide", "family": "amorphous oxide semiconductors", "design": {"base": "Sn", "second": "Si", "second_percent": 20, "third": "Hf", "third_percent": 7, "fourth": "Ga", "fourth_percent": 28}, "nominal_atomic_percent": {"Ga": 9.79, "Hf": 2.45, "O": 65.03, "Si": 6.99, "Sn": 15.73}, "method": "One cell of this glass, which learned potentials quenched from the melt and DFT then relaxed. One cell's values scatter about the glass's. Springs kept the hot anions from pairing. So fast a quench leaves more disorder than a real glass has, and the composition may really crystallise or unmix. VASP then calculated the cells in r²SCAN+rVV10 at one k-point, without spin. A cell counts as relaxed if no force is over 0.15 eV/Å. A learned potential proposes how the ions follow a strain or a field, and directions in which it slides are pinned. That can leave one cell's modulus a fifth too high. The moduli are Voigt's averages, an upper bound. Neighbours are counted within 1.32 times the cation's usual distance to its three nearest anions, and their means are over the cations. The mean bond length averages each kind of bond's median. The formation energy is from the elements' crystals and molecules, whose runs had their own cutoff and k-meshes, with no correction. The electrons' responses are plain r²SCAN's. The spectrum is of independent electrons on a finer mesh, with the empty bands raised by HSE06's shift. Tauc's line is fitted where α is 30,000 to 200,000 per cm, and no gap is given where it ends well below the cells' lowest transitions. The index is at 633 nm, from ε∞ in a finite field, with that spectrum's dispersion.", "check_against_measurements": {"summary": "Against measurements on dense films and bulk glasses of oxides and oxynitrides, this method's mean error, and its root-mean-square error in a change, were: density 1% low and 5% (45 cases); Young's modulus 18% low and 21% (29 cases); index 1% high and 3% (34 cases); dielectric constant κ 3% low and 37% (76 cases); Tauc gap 13% low and 23% (31 cases, and 1 with no value). Over amorphous materials of all sorts, they were 1% high and 2% for 50 bond lengths, and 1% high and 13% for 53 coordination numbers. No formation energy or thermal conductivity was compared.", "properties": {"density": {"bar": "met", "least_change_taken_as_resolved": "12%"}, "Young's modulus": {"bar": "missed, with an error in a change of 21% (23% among films), against a bar of 11% and 64% for predicting no change", "least_change_taken_as_resolved": "26%"}, "refractive index": {"bar": "missed, with an error in a change of 4.1% among films, against a bar of 3.5% and 19% for predicting no change", "least_change_taken_as_resolved": "7%"}, "dielectric constant κ": {"bar": "missed, with an error in a change of 37% (45% among films), against a bar of 15% and 90% for predicting no change", "least_change_taken_as_resolved": "57%"}, "mean bond length": {"bar": "missed, with an error in a change of 2.7% among films, against a bar of 2% and 22% for predicting no change", "least_change_taken_as_resolved": "4%"}, "mean coordination number": {"bar": "missed, with an error in a change of 13% (15% among films), against a bar of 10% and 69% for predicting no change", "least_change_taken_as_resolved": "17%"}}}, "atoms_in_the_cell": {"Ga": 10, "Hf": 2, "O": 65, "Si": 7, "Sn": 16}, "density_g_per_cm3": 5.323, "youngs_modulus_gpa": 90.551, "mean_coordination": 5.029, "mean_bond_length_angstrom": 1.95, "formation_energy_ev_per_atom": -2.127, "bulk_modulus_gpa": 74.303, "shear_modulus_gpa": 34.911, "failures": [], "structure_from_the_learned_potential": {"cubic_cell_side_angstrom": 10.96, "positions_angstrom": {"Ga": [[8.326, 2.906, 3.425], [6.805, 0.185, 2.938], [7.278, 4.468, 8.205], [8.553, 6.002, 3.185], [8.629, 1.259, 8.343], [6.842, 7.324, 9.3], [4.071, 9.862, 3.361], [7.925, 9.432, 6.809], [2.816, 2.94, 4.588], [10.675, 3.639, 5.112]], "Hf": [[2.695, 6.045, 6.314], [4.191, 3.324, 7.651]], "O": [[10.059, 1.364, 0.41], [1.411, 0.885, 10.029], [6.812, 8.062, 7.59], [4.627, 6.641, 5.471], [5.463, 2.787, 9.083], [2.483, 10.474, 2.586], [1.007, 9.764, 0.542], [6.11, 4.059, 6.776], [8.952, 10.327, 10.429], [7.507, 0.985, 1.399], [7.722, 0.312, 7.053], [9.007, 7.594, 4.073], [7.596, 9.532, 2.916], [7.64, 4.425, 2.71], [3.884, 1.752, 0.517], [2.142, 10.053, 7.345], [5.063, 0.225, 2.684], [8.835, 3.394, 5.137], [1.284, 1.607, 1.854], [2.805, 1.682, 7.556], [0.094, 3.181, 6.988], [1.327, 6.001, 8.055], [8.718, 5.595, 7.871], [3.933, 5.337, 8.059], [1.23, 7.77, 5.652], [4.2, 9.682, 5.267], [6.679, 6.944, 3.611], [0.391, 5.324, 5.718], [9.927, 8.413, 1.105], [0.013, 3.765, 1.018], [9.843, 2.127, 2.842], [0.253, 0.08, 5.487], [9.545, 8.768, 6.784], [10.414, 0.851, 8.436], [5.08, 1.705, 6.369], [7.834, 1.598, 9.991], [10.71, 10.344, 2.795], [8.143, 6.554, 1.326], [2.494, 3.518, 9.037], [8.55, 4.066, 10.934], [2.578, 5.993, 4.141], [2.506, 7.285, 10.26], [3.422, 7.729, 7.399], [0.998, 2.707, 4.216], [3.426, 10.006, 10.1], [7.191, 1.612, 4.158], [5.126, 5.489, 1.751], [4.275, 8.24, 2.659], [1.028, 7.955, 2.634], [2.675, 4.756, 0.518], [4.86, 10.013, 7.892], [10.747, 3.909, 9.414], [0.409, 8.947, 8.753], [5.941, 10.747, 10.308], [8.158, 2.861, 7.677], [5.349, 8.219, 9.844], [8.445, 7.756, 9.964], [2.87, 1.061, 4.753], [10.277, 5.304, 3.359], [5.905, 3.252, 0.883], [6.573, 5.501, 9.702], [3.96, 3.559, 3.353], [3.062, 4.035, 6.022], [6.861, 8.996, 5.31], [10.32, 6.078, 10.847]], "Si": [[10.786, 2.279, 1.566], [9.226, 7.241, 0.277], [8.559, 0.743, 0.223], [10.098, 4.468, 10.814], [0.206, 9.101, 1.89], [4.983, 9.739, 9.544], [7.537, 8.316, 3.946]], "Sn": [[5.137, 8.315, 6.474], [0.627, 6.648, 4.034], [10.854, 10.463, 9.93], [5.816, 1.692, 10.636], [2.623, 5.441, 9.624], [0.39, 9.382, 6.512], [10.563, 5.064, 7.665], [2.403, 8.63, 8.87], [4.587, 6.517, 3.424], [7.004, 2.302, 6.079], [2.516, 0.295, 0.709], [3.985, 3.698, 1.439], [1.073, 2.233, 8.491], [6.943, 4.972, 0.795], [1.064, 0.591, 3.772], [3.632, 0.242, 6.476]]}}, "structure_relaxed_by_dft": {"cubic_cell_side_angstrom": 10.934, "positions_angstrom": {"Ga": [[8.275, 2.802, 3.368], [6.784, 0.121, 2.902], [7.217, 4.406, 8.231], [8.496, 5.916, 3.222], [8.618, 1.24, 8.309], [6.813, 7.294, 9.278], [4.049, 9.806, 3.34], [7.897, 9.393, 6.79], [2.797, 2.968, 4.576], [10.6, 3.716, 5.026]], "Hf": [[2.65, 6.057, 6.307], [4.184, 3.338, 7.604]], "O": [[10.055, 1.392, 0.393], [1.424, 0.906, 10.004], [6.789, 8.015, 7.559], [4.587, 6.617, 5.462], [5.532, 2.888, 9.048], [2.457, 10.426, 2.587], [1.019, 9.746, 0.544], [6.09, 4.054, 6.729], [8.946, 10.313, 10.405], [7.543, 1.004, 1.436], [7.689, 0.298, 7.027], [9.03, 7.537, 4.068], [7.579, 9.437, 2.867], [7.611, 4.349, 2.676], [3.88, 1.765, 0.484], [2.144, 10.058, 7.347], [5.04, 0.18, 2.6], [8.75, 3.364, 5.09], [1.313, 1.628, 1.84], [2.809, 1.698, 7.522], [0.085, 3.193, 6.949], [1.314, 5.995, 8.063], [8.666, 5.562, 7.889], [3.946, 5.349, 8.04], [1.224, 7.81, 5.647], [4.194, 9.662, 5.246], [6.694, 6.85, 3.644], [0.381, 5.368, 5.747], [9.912, 8.405, 1.1], [10.928, 3.795, 1.052], [9.856, 2.093, 2.851], [0.247, 0.107, 5.478], [9.528, 8.742, 6.759], [10.41, 0.823, 8.377], [5.083, 1.706, 6.371], [7.82, 1.6, 9.964], [10.685, 10.328, 2.798], [8.154, 6.513, 1.351], [2.516, 3.516, 8.998], [8.525, 4.053, 10.875], [2.514, 5.998, 4.152], [2.504, 7.273, 10.264], [3.406, 7.725, 7.383], [0.986, 2.733, 4.205], [3.425, 10.001, 10.076], [7.145, 1.535, 4.145], [5.117, 5.484, 1.711], [4.305, 8.172, 2.672], [1.007, 7.913, 2.637], [2.662, 4.708, 0.511], [4.863, 9.999, 7.865], [10.75, 3.882, 9.405], [0.406, 8.926, 8.746], [5.936, 10.743, 10.288], [8.151, 2.85, 7.651], [5.33, 8.211, 9.827], [8.404, 7.756, 9.958], [2.873, 1.081, 4.722], [10.233, 5.209, 3.46], [5.912, 3.224, 0.893], [6.524, 5.486, 9.709], [3.961, 3.642, 3.361], [3.048, 4.055, 6.014], [6.849, 8.956, 5.274], [10.293, 6.073, 10.794]], "Si": [[10.782, 2.291, 1.562], [9.204, 7.234, 0.284], [8.553, 0.756, 0.227], [10.075, 4.462, 10.783], [0.217, 9.085, 1.89], [4.981, 9.732, 9.518], [7.541, 8.248, 3.933]], "Sn": [[5.118, 8.292, 6.448], [0.551, 6.675, 4.077], [10.847, 10.457, 9.913], [5.805, 1.719, 10.566], [2.64, 5.437, 9.606], [0.388, 9.406, 6.535], [10.517, 5.049, 7.67], [2.402, 8.613, 8.87], [4.547, 6.431, 3.426], [7.006, 2.305, 6.046], [2.532, 0.296, 0.711], [3.994, 3.683, 1.433], [1.073, 2.242, 8.452], [6.932, 4.958, 0.786], [1.05, 0.626, 3.763], [3.633, 0.251, 6.451]]}}, "run_times": ["melt and quench on the learned potential PET-MAD-S 1.6 (with VASP's single points, to correct its pressure), 6 runs (100 to 103 atoms): 2,214 to 4,654 s each on 16 vCPUs (AMD EPYC, Intel Xeon).", "r²SCAN+rVV10 relaxation in VASP, 6 runs (100 to 103 atoms): 617 to 1,129 s each on 16 vCPUs (AMD EPYC, Intel Xeon).", "r²SCAN response to a field in VASP, 4 runs (100 to 103 atoms): 1,318 to 2,853 s each on 16 vCPUs (AMD EPYC, Intel Xeon).", "r²SCAN+rVV10 force constants in VASP, 4 runs (100 to 103 atoms): 1,330 to 2,381 s each on 16 vCPUs (AMD EPYC, Intel Xeon).", "r²SCAN+rVV10 elastic constants in VASP, 6 runs (100 to 103 atoms): 1,872 to 4,043 s each on 16 vCPUs (AMD EPYC).", "HSE06 levels in VASP, 4 runs (100 to 103 atoms): 266 to 354 s each on 16 vCPUs (AMD EPYC).", "r²SCAN optical spectrum in VASP, 4 runs (100 to 103 atoms): 1,853 to 2,869 s each on 16 vCPUs (AMD EPYC).", "r²SCAN response to a field in VASP (again, by damped steps, as the Born charges had missed their sum rule) (103 atoms): 8,280 s on 16 vCPUs (AMD EPYC)."]}